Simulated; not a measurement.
{"formula": "CoPtO4", "space_group": "Fdd2", "property": "magnetic moments under pressure", "method": {"name": "r²SCAN+U (U = 2.3 eV on Co), from cells of slightly less and more volume with the shape and atoms relaxed, at 0 K", "program": "dft", "known_error": "In our tests of r²SCAN on three strongly magnetic metals, the net moment's fall with pressure was within 12% of the measured one in two of them, but three times too small in YFe₂, and in 29 crystals whose d ln m/d ln V was 1 or more, another meta-GGA found no magnetic order in half, and typically differed by a factor of two in the rest."}, "notes": ["The values leave out spin–orbit coupling.", "The remaining notes are on the crystal's structure and ground state.", "r²SCAN+U can choose the wrong magnetic order, or give one to a crystal that really has none."], "caution": "The crystal's structure or ground state is in some doubt; see the notes after the results.", "values": {"log_moment_slope_with_log_volume": 2.76, "hydrostatic_bulk_modulus_GPa": 192}, "structure": {"cell": {"a": 8.702, "b": 8.998, "c": 6.018}, "sites": [["Co", "8a", 0, 0, 0], ["Pt", "8a", 0, 0, 0.4926], ["O", "16b", 0.1067, 0.0854, 0.7528], ["O", "16b", 0.1084, 0.0873, 0.2385]], "relaxed_in": "r²SCAN+U (U = 2.3 eV on Co)", "starting_structure": "a calculated one from the Alexandria database"}, "ground_state": {"method": "r²SCAN+U", "program": "dft", "energy_above_hull_meV_per_atom": 34, "magnetic_order": "ferromagnetic"}, "notes_on_the_results": {"notes": ["With 2% less and more volume (steps of 0.02 in ln V), and the shape and atoms relaxed, in the same magnetic order, the pressure changes by +3.96 and −3.70 GPa, which is a bulk modulus of 192 GPa. Each 1% of volume changes a by 0.65%, b by 0.11% and c by 0.25%.", "The integral of the spin density's size, which is 0.28 μB per atom, changes by −5.56% when squeezed and by +5.49% when stretched, so d ln m/d ln V is 2.76. The net moment doesn't change.", "The remaining notes are on the crystal's structure and ground state.", "The crystal's relaxation began in space group I4_1md with 12 atoms in the primitive cell, and didn't keep that symmetry.", "The crystal comes out as a metal with its U, which suits insulators: a U favours moments, and an order of charges or orbitals that would open a gap can be missed."]}, "run_times": {"this_property": ["r²SCAN+U relaxation in a fixed cell, 6 runs (12 atoms, 720 k-points, spin-polarised): from 34 s to 1.7 min (both of those: 4 steps) on 16 vCPUs, summing to 6.3 min."]}}